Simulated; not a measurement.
{"step": "MoOCl3* + Zn* → MoOCl2* + ZnCl*", "face": "Mo(110)", "about": "Part of a network of reactions for the thermal atomic layer deposition of Mo on itself. The slab was cut from the crystal at rev-vdW-DF2's lattice (a = 3.149 Å), and is 6.7 Å thick, with its lowest 50% of atoms held. In rev-vdW-DF2's tests of this slab with Cl, CO and an adatom, a finer k-mesh than the energies' moved an energy of adsorption by up to 0.03 eV (1.5%), a wider cell (where the site was the same) by 0.02 eV (0.8%), and more held layers by 0.02 eV (0.9%), where the percentages are of those energies' mean size. ", "method": "Plane-wave PAW DFT in our DFT code. rev-vdW-DF2 made the structures and vibrations, from starts that learned potentials proposed, and r²SCAN+rVV10, optB88-vdW and RPBE are single points on those structures. optB88-vdW is close kin to rev-vdW-DF2, so their agreement shows little, and RPBE has no dispersion, so it binds large fragments too weakly. A star marks what is adsorbed. Each fragment is alone in its cell on a clean face, where a film that grows is crowded and rough. Energies are electronic, with no zero-point energy unless they say so. The slab is Mo64, with its lowest 32 atoms held, in a cell of 1.12 nm² by 22.5 Å, with a dipole correction. Its k-mesh is 2×2 shifted for structures and 3×3 for energies, which are extrapolated from a Gaussian smearing of 0.2 eV. Each energy had a search for lower electronic states. rev-vdW-DF2's also tested for a magnet, and the other methods have spin only where it found one. Wavenumbers are with the slab held still, so by the reduced mass the stretch of a bond to one of its atoms is too low, by up to about half where that atom is much the lighter. Reactants and products are each at their lowest found, and apart, from runs that aren't among those timed here. For a metal complex that any cycle doses, a whole silane, H2, O2, O3 and N2O, that is only among the forms in which it lands from the gas. Atoms count as bonded within 1.22 times the sum of their covalent radii plus 0.1 Å, and hollows of different stacking aren't told apart.", "search": "The learned potential PET-MAD began 18 scans and 40 guesses with the bonds half made, and refined the lowest, which it also tried at 24 other places. Another learned potential climbed from 32 copies of the lowest tops. DFT tried 1 of the lowest paths, and a lower one may exist. Moves between sites and conformers are taken to be faster than the step. One calculator jumped between all these structures, which is the likely cause of any warning on its trajectory's energy.", "known_errors": ["Against 15 barriers of small molecules on Ru, Rh, Ir and NiAl, derived from measurements (three are those of functionals that match molecular beams, one of them RPBE), the mean absolute error was 0.41 eV (46% of the mean size) in rev-vdW-DF2, 0.50 (55%) in r²SCAN+rVV10, 0.35 (39%) in optB88-vdW and 0.16 (18%) in RPBE. On average rev-vdW-DF2 put the 7 from the gas 0.56 eV (77%) too low, the 5 splittings on the surface 0.29 eV (31%) too low and the 3 recombinations 0.28 eV (22%) too high. In rev-vdW-DF2, 29 differences between them of over 0.2 eV (0.87 on average) were 58% off, and 86% had the right sign. So rev-vdW-DF2 missed our pass mark (0.2 eV and 25%, with differences under 50% off and 85% right in sign). RPBE met it. Trends between faces are barely tested. No measured case had a halogen, a precursor or a large ligand, or was on Mo or a silicide.", "In all 26 whole reactions that were checked against tabulated enthalpies (of metal halides, carbonyls and RuO₄), all four methods put the way from the gaseous precursor to the film too far uphill, by a mean 1.6 to 1.9 eV a molecule (47% to 57% of the mean size). Their spread doesn't show this error, and how it's shared among the steps is unknown.", "A random 162 steps were searched again on PET-MAD alone, about three times as hard and from another seed. In rev-vdW-DF2 its top was over 0.1 eV lower (about 14% of a typical barrier) in 24, and that much higher in 11. Only 10 of the lower ones were converged saddles that lead to the products, and those were at most 0.5 eV lower.", "As a test of the program alone, VASP made r²SCAN+rVV10 single points on the same structures for 1099 steps of smaller fragments without spin. Its barriers differed from our DFT code's by a mean 0.004 eV (0.6% of their mean size), and by at most 0.03."], "outcome": "On the lowest proposed path DFT couldn't converge this step's saddle, so the barrier is only an estimate, which may be too high or too low. The top is no stationary point: DFT relaxed it with its reacting coordinates held where PET-MAD's path was highest, and with springs on any other bond within the adsorbate that was about to part. ", "reaction_energy_eV": {"rev-vdW-DF2": 0.28, "r²SCAN+rVV10": 0.35, "optB88-vdW": 0.2, "RPBE": -0.04, "range": "0.39 eV, 179% of their mean size (0.15 eV without RPBE)", "signs": "differ, but only by RPBE's"}, "in_rev-vdW-DF2": {"apart": {"MoOCl3*": "Mo to 4 Mo; Cl to 3 Mo; Cl to 2 Mo (×2); O to 3 Mo", "Zn*": "Zn to 4 Mo", "MoOCl2*": "Mo to 4 Mo; Cl to 1 Mo (×2); O to 3 Mo", "ZnCl*": "Zn to 3 Mo; Cl to 1 Mo"}, "at_the_top": {"bonds_to_the_slab_Å": {"Mo1–Mo(s)": [2.37, 2.61, 2.92], "Cl2–Mo(s)": [2.59, 2.72], "Cl3–Mo(s)": [2.56], "Cl4–Mo(s)": [2.61, 2.62], "O5–Mo(s)": [2.07, 2.1, 2.28], "Zn6–Mo(s)": [2.7, 2.71, 2.75]}, "own_bonds_Å": {"Mo1–Cl2": 2.5, "Mo1–Cl4": 2.47, "Mo1–O5": 2.15, "Cl3–Zn6": 2.45}, "bader_charge_e": -2.07, "bader_charges_e": {"Mo1": 0.72, "Cl2": -0.61, "Cl3": -0.61, "Cl4": -0.59, "O5": -1.1, "Zn6": 0.12}, "work_function_eV": {"clean": 4.84, "with_it": 4.45}, "d_band_centre_of_the_bonded_atoms_when_clean_eV": -0.21, "largest_move_of_a_slab_atom_Å": 0.19, "wavenumbers_cm-1": "30i 44 47 81 90 100 121 131 154 164 171 189 207 220 264 292 358 444", "structure_Å": "Mo1 0.00 0.00 1.95; Cl2 0.90 -2.32 2.26; Cl3 -2.93 -2.30 2.58; Cl4 -0.88 2.28 2.34; O5 1.74 1.14 1.40; Zn6 -5.20 -1.49 2.13; Mo(s) 1.69 -0.42 0.00; Mo(s) 0.52 2.22 0.12; Mo(s) -1.25 -0.35 -0.04; Mo(s) 2.43 -2.93 0.09; Mo(s) -0.31 -2.92 0.05; Mo(s) -2.98 -2.95 0.11; Mo(s) -2.19 2.26 0.08; Mo(s) 3.32 2.13 0.09; Mo(s) -5.79 -3.02 -0.02; Mo(s) -6.57 -0.42 0.07; Mo(s) -3.91 -0.33 0.00"}}, "run_times": ["a search for a fragment's poses with the learned potential PET-MAD (69 atoms): 358 s on 16 vCPUs (AMD EPYC).", "a search for a step's saddles with the learned potential PET-MAD (70 atoms): 1,222 s on 16 vCPUs (Intel Xeon).", "rev-vdW-DF2 search for a saddle and its ends in our DFT code, with the learned potential PET-MAD choosing the steps (70 atoms): 1,734 s on 16 vCPUs (Intel Xeon).", "rev-vdW-DF2 relaxation of a slab in our DFT code (64 atoms): 29 s on 16 vCPUs (AMD EPYC).", "rev-vdW-DF2 single point on a slab in our DFT code, with a search for lower electronic states, 3 runs (64 to 70 atoms): 19 to 933 s each on 16 vCPUs (AMD EPYC, Intel Xeon).", "r²SCAN+rVV10 single point on a slab in our DFT code, with a search for lower electronic states, 2 runs (64 to 70 atoms): 123 s each on 16 vCPUs (AMD EPYC).", "optB88-vdW single point on a slab in our DFT code, with a search for lower electronic states, 2 runs (64 to 70 atoms): 37 to 291 s each on 16 vCPUs (AMD EPYC, Intel Xeon).", "RPBE single point on a slab in our DFT code, with a search for lower electronic states, 2 runs (64 to 70 atoms): 32 to 80 s each on 16 vCPUs (AMD EPYC, Intel Xeon).", "searches for saddles and their ends with a learned potential, and not DFT (70 atoms): 40 s on one shared H100.", "rev-vdW-DF2 force constants of an adsorbate by finite differences in our DFT code (70 atoms): 911 s on 16 vCPUs (AMD EPYC)."]}